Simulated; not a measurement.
{"formula": "ZnAs", "space_group": "Pbca", "property": "relaxed structure and ground state", "method": {"name": "PBE0", "program": "dft", "in_general": "The crystal is relaxed with density functional theory in a plane-wave PAW code, using PBE0, a hybrid functional with a quarter of exact exchange, with spin. DFT starts from a learned potential's guess (PET-MAD or PET-OMat) where that lies near the starting structure, and from the starting structure too where the guess goes far. A few collinear magnetic orders are tried wherever a moment survives, and the relaxation keeps the starting symmetry unless such an order lowers it. All this is at 0 K, for perfectly ordered crystals, without zero-point energy, spin–orbit coupling, a Hubbard U or long-range dispersion forces. Here r²SCAN relaxes each crystal first and searches its magnetic orders. PBE0 then relaxes it again on a coarser k-mesh, and its energy is corrected to the usual mesh by the change that r²SCAN shows between the two. In HSE06, where we tested it, that leaves an error of about 2 meV per atom in an insulator, and up to 20 in a metal. Where both functionals give a crystal no moments and a gap of over 0.15 eV, and r²SCAN shows that the coarser mesh displaces its structure, that is corrected in the same way.", "caveats": ["Here k is in the reciprocal axes of the conventional cell. PBE0 is meant for wide gaps. In our tests, those that it put under 5 eV were 0.5 eV too wide on average, though ZnO's and AgCl's were a little too narrow."]}, "structure": {"cell": {"a": 5.669, "b": 7.296, "c": 7.593}, "sites": [["Zn", "8c", 0.0386, 0.118, 0.134], ["As", "8c", 0.1367, 0.5726, 0.8994]], "relaxed_in": "PBE0", "starting_structure": "a measured one from the Crystallography Open Database", "before_relaxation": {"space_group": "Pbca", "cell": {"a": 5.673, "b": 7.275, "c": 7.557}, "sites": [["Zn", "8c", 0.0414, 0.1202, 0.1355], ["As", "8c", 0.1382, 0.5727, 0.8992]]}}, "values": {"volume_Å3_per_atom": 19.63, "density_g_per_cm3": 5.93, "formation_energy_eV_per_atom": -0.212, "band_gap_eV": 1.46, "least_direct_gap_eV": 1.93, "magnetic_order": "none"}, "measured": ["Measured at 300 K: a = 5.673 Å, b = 7.275 Å and c = 7.557 Å (Fischer et al., Inorganic Chemistry, 2014; COD 4340532). The relaxed volume is 0.7% larger. In the measured cell, the relaxed fractional coordinates put every atom within 0.03 Å of its measured place."], "notes_on_the_results": {"notes": ["Relaxed ZnAs: space group Pbca, 16 atoms in the primitive cell, 19.63 Å³ per atom, 5.93 g/cm³", "Neighbours: Zn has 4 As at 2.48 to 2.68 Å and 1 Zn at 2.70 Å [ZnAs₄, with angles of 89 to 132°]. As has 1 As at 2.42 Å and 4 Zn at 2.48 to 2.68 Å.", "Formation energy: −0.212 eV per atom, from hcp Zn (space group P6_3/mmc) and grey As (space group R-3m).", "Magnetism: no moments.", "r²SCAN had relaxed the crystal to 19.43 Å³ per atom.", "Band gap (PBE0): 1.46 eV, indirect, from a point near k = (0.45, 0, 0) to a point near k = (0.28, 0.24, 0.12). At their nearest, the two edges' k-points lie 0.30 Å⁻¹ apart. The least direct gap is 1.93 eV, at a point near k = (0.48, 0, 0). On this structure r²SCAN's gap is 0.62 eV, and its least direct gap is 1.01 eV. Here k is in the reciprocal axes of the conventional cell. PBE0 is meant for wide gaps. In our tests, those that it put under 5 eV were 0.5 eV too wide on average, though ZnO's and AgCl's were a little too narrow."]}, "run_times": {"this_calculation": ["r²SCAN single point, 5 runs (16 atoms): from 8 s (36 k-points) to 21 s (128 k-points) on 4 vCPUs (AMD EPYC), summing to 82 s.", "r²SCAN relaxation (16 atoms, 72 k-points, 5 steps): 10 s on 16 vCPUs (AMD EPYC).", "PBE0 relaxation (16 atoms, 36 k-points, 5 steps): 2.0 min on 16 vCPUs (AMD EPYC).", "r²SCAN single point with band energies, 3 runs (16 atoms, 72 k-points): from 9 s (bands at 103 k-points) to 15 s (bands at 44 k-points) on 16 vCPUs (AMD EPYC), summing to 36 s.", "r²SCAN single point with band energies, 2 runs (16 atoms, 72 k-points): 14 s (bands at 15 k-points) and 15 s (bands at 22 k-points) on 4 vCPUs (AMD EPYC).", "PBE0 single point (16 atoms, 54 k-points): 53 s on 16 vCPUs (Intel Xeon).", "PBE0 single point with band energies (16 atoms, 54 k-points, bands at 7 k-points): 82 s on 16 vCPUs (Intel Xeon).", "Together these used 87 vCPU-minutes."]}}